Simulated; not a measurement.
{"material": "NbSi₂ on In₂AsP(001)", "family": "semiconductors under one contact", "design": {"semiconductor": "In2AsP", "face": "(001)", "contact": "NbSi2"}, "name": "NbSi₂ on In₂AsP(001)", "semiconductor": "In2AsP", "semiconductor_face": "(001)", "contact": "NbSi2", "contact_structure": "CrSi₂ type", "contact_space_group": "P6_222", "spin": "none, so any magnetic order is left out", "terminating_element": null, "segregated_element": null, "method": "Periodic cells of alternating semiconductor and contact, each with two interfaces and its own orientation of the contact, which takes the strain. The learned potential PET-MAD chose each cell's endings and arrangement. Our DFT code then relaxed all but the semiconductor's middle in r²SCAN (PAW, 480 eV). A barrier joins r²SCAN's Fermi level to the bulk's HSE06 band edges through the electrostatic potential in that middle, with spin–orbit coupling in the valence edge. It and the interface energy are means of the cell's two interfaces. The interface energy is against the bulk semiconductor and the strained contact, whose strain energy is the learned potential's, at the chemical potentials given, which are in the middle of any range that is left free, and against the pure element for any added atoms. That with no reservoir has each cell at the potentials that favour it least, of those that the two crystals allow with the difference between the two mixed elements held as given. A relaxation has settled once its forces are under 0.12 eV/Å and the next step promises under 0.03 eV, or once they are under 0.35 eV/Å and two steps have gained under 0.03 eV.", "check_against_measurements": {"summary": "The calculated electron barriers were compared with 84 published values, for cleanly laid metals and a few silicides on 16 semiconductors, and their difference between two semiconductors under one contact was 0.42 eV off (root mean square), or 0.38 eV without two partly finished cases. Diamond, SiC, GaN and ZnO were then set aside, as their barriers had been 0.6 to 1.2 eV off in separate checks of changing the contact, and on the other eleven it was 0.30 eV off, against 0.58 eV for predicting none, with barriers that were 0.16 eV too low on average, and nearly 0.4 eV on ZnS, ZnTe and CdTe. The difference between two contacts on one III–V crystal was worse than predicting none, and so was that between two nitrides or other such compounds on Si or Ge. On Ge, counting a later comparison, six of the seven contacts that were calculated under 0.35 eV measure 0.49 to 0.60. The ordered alloys, InAs, GaSb, AlSb, AlP, BP, BAs, BeTe, CdSe, the polar faces of CdS, compound contacts on any of these but Si and Ge, hole barriers, interface energies and the effect of changing the face are unchecked.", "properties": {"electron barrier": {"bar": "missed, with an error in a change of 0.42 eV, against a bar of 0.40 and 1.50 for predicting no change, once two partly finished cases are counted", "least_change_taken_as_resolved": "0.45 eV"}}, "failed": {"a barrier's change between two contacts on one III–V crystal": "an error in a change of 0.22 eV, against a bar of 0.40 and 0.17 for predicting no change", "a barrier's change between two nitrides or other such compounds on Si or Ge": "an error in a change of 0.36 eV, against a bar of 0.40 and 0.26 for predicting no change"}}, "notes": ["with one cell, the barrier is that of the arrangement found, and another search could give a different one", "arsenic's chemical potential is against its layers as r²SCAN relaxed them, which lie much further apart than in grey arsenic", "every interface is clean and at 0 K; the search lets the outer 3 to 4 Å of each crystal mix, which for a reactive metal can take up most or all of the contact, as that may be only 11 Å thick", "the search is short and can miss the lowest arrangement, and the barriers have no image lowering or band bending", "the k-mesh is shifted to leave out the zone's centre, so states at a band's very edge aren't sampled; a negative barrier means that the Fermi level lies in the band, and its size is rough", "VASP supplied the band edges' small steps from the k-mesh to the true extrema, and the spin–orbit shift", "the two mixed elements' chemical potentials differ as the energies of formation of InAs and InP do, or as nearly as the contact allows", "In₂AsP is an ordered crystal, which stands for the alloy with equal parts"], "caution": "Some of these results are doubtful; see the notes after them.", "electron_barrier_eV": 0.14, "hole_barrier_eV": 0.61, "hse06_band_gap_eV": 0.75, "interface_energy_J_per_m2": 1.23, "interface_energy_with_no_reservoir_J_per_m2": 1.29, "values_are": "means over the cells", "cells_without_a_result": 0, "barrier_standard_error_eV": 0.14, "barrier_standard_error_is": "from the 0.14 eV by which such a contact's cells usually scatter", "chemical_potentials_against_the_elements_eV": {"In": -0.37, "As": -0.39, "P": -0.37, "Nb": -0.8, "Si": -0.4}, "cells": [{"contact_face": "(0001)", "contact_strains_percent": [6.3, 2.3], "area_angstrom2": 108.3, "formula": "As28In54Nb35P28Si70", "electron_barrier_eV": 0.14, "hole_barrier_eV": 0.61, "interface_energy_J_per_m2": 1.23, "rough_electron_barriers_at_the_semiconductors_upper_and_lower_faces_from_the_field_in_its_middle_eV": [0.21, 0.08], "k_mesh": [4, 2, 1], "largest_force_eV_per_angstrom": 0.057, "relaxation_settled": true, "thickest_mixed_layer_angstrom": 0.0, "contact_atoms": 105, "contact_atoms_over_3.6_angstrom_from_the_semiconductors": 75, "structure_from_the_learned_potential": {"lattice_angstrom": [[0.0, 8.496, 0.0], [-12.742, -4.248, 0.0], [-6.263, -2.141, 42.363]], "species": ["Si", "Si", "Si", "Si", "Si", "Nb", "Si", "Si", "Si", "Nb", "Si", "Si", "Nb", "Nb", "Nb", "Si", "Si", "Si", "Si", "Nb", "Si", "Nb", "Si", "Si", "Si", "Si", "Si", "Nb", "Nb", "Nb", "P", "P", "P", "P", "In", "In", "In", "In", "In", "In", "As", "As", "As", "As", "As", "As", "In", "In", "In", "In", "In", "In", "P", "P", "P", "P", "P", "P", "In", "In", "In", "In", "In", "In", "As", "As", "As", "As", "As", "As", "In", "In", "In", "In", "In", "In", "P", "P", "P", "P", "P", "P", "In", "In", "In", "In", "In", "In", "As", "As", "As", "As", "As", "As", "In", "In", "In", "In", "In", "In", "P", "P", "P", "P", "P", "P", "In", "In", "In", "In", "In", "In", "As", "As", "As", "As", "As", "As", "In", "In", "In", "In", "In", "In", "P", "P", "P", "P", "P", "P", "In", "In", "In", "In", "In", "In", "As", "As", "As", "As", "Nb", "Si", "Si", "Nb", "Nb", "Nb", "Nb", "Si", "Si", "Si", "Si", "Si", "Si", "Si", "Si", "Si", "Si", "Si", "Si", "Si", "Si", "Nb", "Nb", "Si", "Si", "Si", "Si", "Nb", "Nb", "Nb", "Nb", "Nb", "Nb", "Nb", "Nb", "Si", "Si", "Si", "Si", "Si", "Si", "Si", "Si", "Si", "Si", "Nb", "Nb", "Nb", "Nb", "Nb", "Si", "Si", "Si", "Si", "Si", "Si", "Si", "Si", "Si", "Si", "Si", "Si", "Si", "Si", "Si", "Si", "Si", "Si", "Si", "Si", "Nb", "Nb", "Nb", "Nb", "Nb"], "cartesian_positions_angstrom": [[-3.867, 1.372, -16.831], [-9.064, -1.395, -16.834], [-1.44, 2.876, -16.844], [-11.56, -2.835, -16.847], [-11.658, 2.845, -16.826], [-1.398, 0.016, -16.87], [-6.54, 2.83, -16.792], [-1.385, 5.616, -16.806], [-8.983, 1.399, -16.784], [-11.618, 0.002, -16.849], [-6.41, 5.629, -16.775], [-3.922, 7.115, -16.772], [-9.012, 4.254, -16.831], [-3.918, 4.221, -16.823], [-6.459, -0.015, -16.796], [-10.501, 3.775, -14.787], [-4.89, 0.458, -14.756], [-5.352, 3.657, -14.759], [-10.196, 0.478, -14.762], [-2.643, 2.115, -14.697], [-0.033, 0.592, -14.783], [-10.335, -2.128, -14.718], [-7.962, -0.539, -14.743], [-0.371, 3.748, -14.759], [-7.67, 4.787, -14.702], [-2.587, -0.76, -14.636], [-2.635, 4.992, -14.635], [-0.173, 6.415, -14.595], [-5.086, 6.3, -14.527], [-7.774, 2.127, -14.497], [-10.423, 2.129, -13.312], [-5.134, 2.054, -13.203], [-12.628, -2.064, -13.209], [-7.538, -2.073, -13.164], [-4.267, 4.697, -12.12], [-4.372, -0.659, -12.046], [-0.149, 8.01, -12.043], [-8.331, 3.843, -12.0], [-0.055, 4.818, -12.028], [-8.255, 0.498, -11.958], [-10.617, 4.248, -10.634], [-10.568, 0.04, -10.623], [-2.235, -0.032, -10.553], [-2.165, 4.28, -10.553], [-6.275, 4.252, -10.43], [-6.28, -0.004, -10.353], [-10.614, -2.107, -9.031], [-10.611, 2.142, -8.992], [-6.391, -2.145, -8.884], [-6.344, 2.15, -8.885], [-2.136, 6.374, -8.926], [-2.14, 2.126, -8.985], [-8.495, -2.124, -7.501], [-8.495, 2.124, -7.501], [-4.247, 6.372, -7.501], [-4.247, 2.124, -7.501], [0.0, 6.372, -7.501], [0.0, 2.124, -7.501], [-8.495, 0.0, -6.048], [-8.495, 4.248, -6.048], [-4.247, 0.0, -6.048], [-4.247, 4.248, -6.048], [0.0, 0.0, -6.048], [0.0, 4.248, -6.048], [-10.618, 0.0, -4.501], [-10.618, 4.248, -4.501], [-6.371, 0.0, -4.501], [-6.371, 4.248, -4.501], [-2.124, 0.0, -4.501], [-2.124, 4.248, -4.501], [-10.618, -2.124, -2.952], [-10.618, 2.124, -2.952], [-6.371, -2.124, -2.952], [-6.371, 2.124, -2.952], [-2.124, 6.372, -2.952], [-2.124, 2.124, -2.952], [-8.495, -2.124, -1.5], [-8.495, 2.124, -1.5], [-4.247, 6.372, -1.5], [-4.247, 2.124, -1.5], [0.0, 6.372, -1.5], [0.0, 2.124, -1.5], [-8.495, 0.0, -0.047], [-8.495, 4.248, -0.047], [-4.247, 0.0, -0.047], [-4.247, 4.248, -0.047], [0.0, 0.0, -0.047], [0.0, 4.248, -0.047], [-10.618, 0.0, 1.5], [-10.618, 4.248, 1.5], [-6.371, 0.0, 1.5], [-6.371, 4.248, 1.5], [-2.124, 0.0, 1.5], [-2.124, 4.248, 1.5], [-10.618, -2.124, 3.048], [-10.618, 2.124, 3.048], [-6.371, -2.124, 3.048], [-6.371, 2.124, 3.048], [-2.124, 6.372, 3.048], [-2.124, 2.124, 3.048], [-8.495, -2.124, 4.501], [-8.495, 2.124, 4.501], [-4.247, 6.372, 4.501], [-4.247, 2.124, 4.501], [0.0, 6.372, 4.501], [0.0, 2.124, 4.501], [-8.495, 0.0, 5.954], [-8.495, 4.248, 5.954], [-4.247, 0.0, 5.954], [-4.247, 4.248, 5.954], [0.0, 0.0, 5.954], [0.0, 4.248, 5.954], [-10.618, 0.0, 7.501], [-10.618, 4.248, 7.501], [-6.371, 0.0, 7.501], [-6.371, 4.248, 7.501], [-2.124, 0.0, 7.501], [-2.124, 4.248, 7.501], [-10.608, -2.126, 9.082], [-10.604, 2.125, 9.078], [-6.382, -2.131, 8.984], [-6.373, 2.132, 8.984], [-2.146, 6.371, 9.078], [-2.144, 2.126, 9.08], [-4.336, 2.152, 10.514], [-4.343, 6.327, 10.51], [-8.408, 2.152, 10.514], [-8.414, -2.17, 10.519], [-12.746, 2.113, 10.542], [-0.005, 2.112, 10.548], [-8.103, -0.007, 11.969], [-4.641, -0.01, 11.969], [-4.884, 4.24, 12.025], [-7.867, 4.237, 12.029], [-0.215, 4.239, 12.076], [-12.528, 4.234, 12.077], [-2.528, 6.379, 13.21], [-10.225, 2.078, 13.21], [-10.214, -2.12, 13.235], [-2.534, 2.102, 13.236], [-6.375, 4.233, 14.664], [-6.384, 1.401, 14.716], [-6.364, -1.426, 14.72], [-3.954, -0.02, 14.768], [-8.795, -0.009, 14.768], [-11.54, 4.229, 14.787], [-1.211, 4.236, 14.788], [-8.622, 2.765, 14.81], [-8.565, -2.764, 14.811], [-4.179, 2.738, 14.811], [-4.128, 5.703, 14.813], [-11.73, -1.432, 14.867], [-1.019, 1.404, 14.869], [-1.041, 7.053, 14.88], [-11.714, 1.418, 14.883], [-6.459, 2.798, 16.909], [-6.287, 5.672, 16.909], [-8.998, -1.443, 16.926], [-3.751, 1.416, 16.927], [-3.902, 7.062, 16.933], [-8.843, 1.407, 16.932], [-8.938, 4.24, 16.935], [-3.813, 4.225, 16.938], [-1.397, 2.782, 16.947], [-11.352, -2.807, 16.946], [-11.517, 2.819, 16.954], [-1.232, 5.648, 16.957], [-6.374, -0.013, 16.96], [-11.431, -0.018, 16.995], [-1.32, -0.013, 16.996], [-0.007, 2.106, 19.087], [-10.195, 2.107, 19.083], [-5.104, 2.117, 19.072], [-2.561, 6.354, 19.087], [-7.648, -2.147, 19.068], [-0.004, 7.723, 19.104], [-10.184, -0.796, 19.114], [-5.103, -0.78, 19.093], [-2.564, 3.471, 19.108], [-7.651, 3.474, 19.073], [-12.747, 0.737, 19.107], [-10.189, 4.99, 19.104], [-5.097, 4.993, 19.077], [-2.57, 0.762, 19.117], [-7.644, 0.75, 19.092], [-1.278, 4.225, 21.248], [-11.474, 4.223, 21.244], [-6.379, 4.233, 21.223], [-3.834, -0.018, 21.239], [-8.921, -0.019, 21.23], [-1.349, 1.431, 21.248], [-11.541, 1.428, 21.242], [-6.446, 1.44, 21.222], [-3.905, 5.677, 21.237], [-8.988, -2.822, 21.228], [-11.407, -1.477, 21.25], [-8.849, 2.782, 21.229], [-3.759, 2.783, 21.242], [-1.208, 7.027, 21.242], [-6.308, -1.468, 21.225], [-1.346, 2.767, 23.414], [-11.546, 2.765, 23.405], [-6.477, 2.785, 23.377], [-3.894, 7.02, 23.388], [-9.008, -1.479, 23.369], [-11.381, -2.826, 23.414], [-8.855, 1.44, 23.378], [-3.756, 1.444, 23.391], [-1.181, 5.689, 23.392], [-6.293, 5.689, 23.376], [-1.262, -0.021, 23.426], [-11.474, -0.029, 23.421], [-6.377, -0.012, 23.392], [-3.824, 4.229, 23.42], [-8.93, 4.226, 23.407]]}, "structure_relaxed_in_r2scan": {"lattice_angstrom": [[0.0, 8.496, 0.0], [-12.742, -4.248, 0.0], [-6.268, -2.14, 42.399]], "species": ["Si", "Si", "Si", "Si", "Si", "Nb", "Si", "Si", "Si", "Nb", "Si", "Si", "Nb", "Nb", "Nb", "Si", "Si", "Si", "Si", "Nb", "Si", "Nb", "Si", "Si", "Si", "Si", "Si", "Nb", "Nb", "Nb", "P", "P", "P", "P", "In", "In", "In", "In", "In", "In", "As", "As", "As", "As", "As", "As", "In", "In", "In", "In", "In", "In", "P", "P", "P", "P", "P", "P", "In", "In", "In", "In", "In", "In", "As", "As", "As", "As", "As", "As", "In", "In", "In", "In", "In", "In", "P", "P", "P", "P", "P", "P", "In", "In", "In", "In", "In", "In", "As", "As", "As", "As", "As", "As", "In", "In", "In", "In", "In", "In", "P", "P", "P", "P", "P", "P", "In", "In", "In", "In", "In", "In", "As", "As", "As", "As", "As", "As", "In", "In", "In", "In", "In", "In", "P", "P", "P", "P", "P", "P", "In", "In", "In", "In", "In", "In", "As", "As", "As", "As", "Nb", "Si", "Si", "Nb", "Nb", "Nb", "Nb", "Si", "Si", "Si", "Si", "Si", "Si", "Si", "Si", "Si", "Si", "Si", "Si", "Si", "Si", "Nb", "Nb", "Si", "Si", "Si", "Si", "Nb", "Nb", "Nb", "Nb", "Nb", "Nb", "Nb", "Nb", "Si", "Si", "Si", "Si", "Si", "Si", "Si", "Si", "Si", "Si", "Nb", "Nb", "Nb", "Nb", "Nb", "Si", "Si", "Si", "Si", "Si", "Si", "Si", "Si", "Si", "Si", "Si", "Si", "Si", "Si", "Si", "Si", "Si", "Si", "Si", "Si", "Nb", "Nb", "Nb", "Nb", "Nb"], "cartesian_positions_angstrom": [[-3.882, 1.36, -16.834], [-9.031, -1.375, -16.833], [-1.418, 2.88, -16.851], [-11.562, -2.833, -16.861], [-11.615, 2.854, -16.825], [-1.384, 0.021, -16.871], [-6.522, 2.799, -16.811], [-1.381, 5.634, -16.813], [-9.002, 1.412, -16.796], [-11.599, -0.006, -16.858], [-6.433, 5.675, -16.8], [-3.906, 7.118, -16.764], [-9.01, 4.259, -16.84], [-3.921, 4.229, -16.836], [-6.468, -0.001, -16.802], [-10.46, 3.786, -14.774], [-4.856, 0.418, -14.766], [-5.357, 3.658, -14.778], [-10.197, 0.511, -14.768], [-2.629, 2.114, -14.731], [0.039, 0.579, -14.812], [-10.322, -2.102, -14.745], [-7.956, -0.494, -14.737], [-0.387, 3.82, -14.789], [-7.615, 4.772, -14.735], [-2.554, -0.753, -14.61], [-2.662, 5.008, -14.652], [-0.145, 6.443, -14.63], [-5.099, 6.291, -14.572], [-7.78, 2.133, -14.533], [-10.42, 2.14, -13.297], [-5.161, 2.043, -13.235], [-12.951, -2.086, -13.26], [-7.714, -2.097, -13.202], [-4.209, 4.663, -12.174], [-4.408, -0.695, -12.056], [-0.199, 8.002, -12.068], [-8.316, 3.827, -11.997], [-0.018, 4.82, -12.055], [-8.228, 0.548, -11.963], [-10.631, 4.244, -10.644], [-10.545, 0.036, -10.626], [-2.276, -0.023, -10.544], [-2.138, 4.277, -10.548], [-6.234, 4.247, -10.451], [-6.288, -0.02, -10.336], [-10.613, -2.121, -9.035], [-10.609, 2.145, -8.998], [-6.397, -2.17, -8.891], [-6.338, 2.153, -8.9], [-2.136, 6.378, -8.94], [-2.14, 2.126, -8.986], [-8.495, -2.124, -7.501], [-8.495, 2.124, -7.501], [-4.247, 6.372, -7.501], [-4.247, 2.124, -7.501], [0.0, 6.372, -7.501], [0.0, 2.124, -7.501], [-8.495, 0.0, -6.048], [-8.495, 4.248, -6.048], [-4.247, 0.0, -6.048], [-4.247, 4.248, -6.048], [0.0, 0.0, -6.048], [0.0, 4.248, -6.048], [-10.618, 0.0, -4.501], [-10.618, 4.248, -4.501], [-6.371, 0.0, -4.501], [-6.371, 4.248, -4.501], [-2.124, 0.0, -4.501], [-2.124, 4.248, -4.501], [-10.618, -2.124, -2.952], [-10.618, 2.124, -2.952], [-6.371, -2.124, -2.952], [-6.371, 2.124, -2.952], [-2.124, 6.372, -2.952], [-2.124, 2.124, -2.952], [-8.495, -2.124, -1.5], [-8.495, 2.124, -1.5], [-4.247, 6.372, -1.5], [-4.247, 2.124, -1.5], [0.0, 6.372, -1.5], [0.0, 2.124, -1.5], [-8.495, 0.0, -0.047], [-8.495, 4.248, -0.047], [-4.247, 0.0, -0.047], [-4.247, 4.248, -0.047], [0.0, 0.0, -0.047], [0.0, 4.248, -0.047], [-10.618, 0.0, 1.5], [-10.618, 4.248, 1.5], [-6.371, 0.0, 1.5], [-6.371, 4.248, 1.5], [-2.124, 0.0, 1.5], [-2.124, 4.248, 1.5], [-10.618, -2.124, 3.048], [-10.618, 2.124, 3.048], [-6.371, -2.124, 3.048], [-6.371, 2.124, 3.048], [-2.124, 6.372, 3.048], [-2.124, 2.124, 3.048], [-8.495, -2.124, 4.501], [-8.495, 2.124, 4.501], [-4.247, 6.372, 4.501], [-4.247, 2.124, 4.501], [0.0, 6.372, 4.501], [0.0, 2.124, 4.501], [-8.495, 0.0, 5.954], [-8.495, 4.248, 5.954], [-4.247, 0.0, 5.954], [-4.247, 4.248, 5.954], [0.0, 0.0, 5.954], [0.0, 4.248, 5.954], [-10.618, 0.0, 7.501], [-10.618, 4.248, 7.501], [-6.371, 0.0, 7.501], [-6.371, 4.248, 7.501], [-2.124, 0.0, 7.501], [-2.124, 4.248, 7.501], [-10.608, -2.128, 9.09], [-10.602, 2.126, 9.087], [-6.384, -2.128, 8.995], [-6.362, 2.127, 8.996], [-2.143, 6.369, 9.087], [-2.137, 2.127, 9.09], [-4.327, 2.173, 10.519], [-4.342, 6.324, 10.502], [-8.404, 2.161, 10.503], [-8.419, -2.181, 10.519], [-12.744, 2.118, 10.554], [-0.001, 2.117, 10.566], [-8.19, -0.006, 11.973], [-4.554, -0.006, 11.971], [-4.85, 4.256, 12.075], [-7.897, 4.228, 12.075], [-0.188, 4.247, 12.1], [-12.562, 4.233, 12.101], [-2.526, 6.376, 13.186], [-10.222, 2.097, 13.186], [-10.215, -2.13, 13.23], [-2.533, 2.103, 13.23], [-6.375, 4.236, 14.712], [-6.378, 1.382, 14.705], [-6.373, -1.408, 14.706], [-3.98, -0.01, 14.8], [-8.77, -0.016, 14.801], [-11.55, 4.246, 14.819], [-1.198, 4.223, 14.818], [-8.594, 2.736, 14.794], [-8.533, -2.746, 14.787], [-4.217, 2.721, 14.785], [-4.156, 5.735, 14.793], [-11.752, -1.445, 14.858], [-0.997, 1.417, 14.857], [-1.028, 7.029, 14.862], [-11.718, 1.436, 14.86], [-6.467, 2.781, 16.896], [-6.28, 5.69, 16.896], [-9.019, -1.456, 16.917], [-3.731, 1.429, 16.916], [-3.912, 7.056, 16.918], [-8.836, 1.412, 16.919], [-8.928, 4.232, 16.922], [-3.824, 4.235, 16.92], [-1.438, 2.764, 16.933], [-11.314, -2.792, 16.934], [-11.514, 2.814, 16.936], [-1.235, 5.65, 16.936], [-6.374, -0.012, 16.955], [-11.424, 0.002, 16.979], [-1.324, -0.03, 16.978], [-0.006, 2.11, 19.08], [-10.191, 2.106, 19.08], [-5.11, 2.115, 19.073], [-2.556, 6.361, 19.079], [-7.639, -2.143, 19.071], [0.007, 7.699, 19.091], [-10.185, -0.81, 19.111], [-5.095, -0.8, 19.084], [-2.563, 3.464, 19.098], [-7.634, 3.455, 19.065], [-12.76, 0.765, 19.092], [-10.187, 5.003, 19.099], [-5.113, 5.015, 19.064], [-2.569, 0.778, 19.109], [-7.65, 0.773, 19.084], [-1.278, 4.23, 21.254], [-11.469, 4.227, 21.254], [-6.374, 4.238, 21.237], [-3.83, -0.014, 21.244], [-8.925, -0.01, 21.244], [-1.349, 1.438, 21.243], [-11.539, 1.432, 21.243], [-6.45, 1.443, 21.234], [-3.901, 5.679, 21.232], [-8.98, -2.816, 21.235], [-11.406, -1.478, 21.249], [-8.852, 2.792, 21.233], [-3.763, 2.786, 21.237], [-1.208, 7.03, 21.238], [-6.297, -1.463, 21.231], [-1.37, 2.761, 23.425], [-11.572, 2.765, 23.43], [-6.494, 2.783, 23.404], [-3.919, 7.013, 23.396], [-9.029, -1.486, 23.393], [-11.365, -2.813, 23.434], [-8.832, 1.452, 23.399], [-3.721, 1.459, 23.404], [-1.167, 5.7, 23.413], [-6.268, 5.703, 23.403], [-1.274, -0.02, 23.422], [-11.465, -0.021, 23.425], [-6.376, -0.007, 23.404], [-3.821, 4.237, 23.42], [-8.939, 4.233, 23.419]]}}], "notes_on_the_results": {"notes": ["at electron barriers under 0.10 eV the Fermi level is inside r²SCAN's own conduction band, whose electrons may hold the barrier up", "the search could add or remove atoms at the chemical potentials given, as if from a reservoir, and the interface energy includes what that gained; had the two crystals been their only source, with pure elements left over or the alloy's proportions shifted, the same cells would give 1.29 J/m², or less if those elements reacted in turn", "along (001) this ordered alloy is a stack of pure planes, and the search tried only three of each face's four endings, so which parent compound's layer meets the contact, and a surplus of up to a plane, may come from that limit or from only a slight preference"]}, "run_times": ["structure search with the learned potential PET-MAD (215 atoms): 1,318 s on 16 vCPUs (AMD EPYC).", "r²SCAN relaxation in our DFT code (215 atoms): 305 s on 60 vCPUs (AMD EPYC).", "r²SCAN single point in our DFT code (215 atoms): 662 s on 60 vCPUs (Intel Xeon)."]}